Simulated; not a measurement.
{"formula": "Ba2Zn4In3Al", "space_group": "P-4m2", "property": "optical response and colour of a metal", "method": {"name": "r²SCAN", "program": "dft", "known_error": "In our tests on 21 metals, its reflectance near 633 nm missed the measured one by 4 percentage points in the median, but by 19 to 28 in copper, TiN and AuAl₂, and in an earlier test by 38 in VN."}, "notes": ["The spectrum is that of independent particles, without local fields or spin–orbit coupling. The free electrons' damping isn't calculated, but taken as 0.1 eV. The transitions between bands are smeared by 0.1 eV, and their lifetimes, which would smooth peaks and dips, are left out.", "A reflectance is a flat surface's at normal incidence, and the colour is that of its mirror reflection in daylight. They and ε are means over polarisations. The film is free-standing and has that mean ε, and the sunlight is AM1.5G. The sphere is far smaller than the wavelength, and a value for a range is a mean over photon energy. The dip is the lowest clear local minimum from 390 to 750 nm, and its place is only rough.", "The lowest plasmon is taken as the first energy at which ε₁ rises through zero with an ε₂ under 2, or under 5 if that zero is sharp. The strongest peak of energy loss can lie far higher. Over 8 eV ε₁ often grazes zero, so the plasmon can be many eV wide, and another zero could have counted. Its energy hasn't been tested against measurement."], "structure": {"cell": {"a": 4.646, "c": 11.464}, "sites": [["Ba", "2g", 0, 0.5, 0.249], ["Zn", "1a", 0, 0, 0], ["Zn", "1b", 0.5, 0.5, 0], ["Zn", "2g", 0, 0.5, 0.6292], ["In", "1c", 0.5, 0.5, 0.5], ["In", "2g", 0, 0.5, 0.8716], ["Al", "1d", 0, 0, 0.5]], "relaxed_in": "r²SCAN", "starting_structure": "a calculated one from the Alexandria database"}, "values": {"unscreened_plasma_energy_of_free_electrons_eV": 5.19, "least_unscreened_plasma_energy_over_polarisations_eV": 4.59, "polarisation_of_plasmon_and_onset": "across c", "lowest_plasmon_eV": 10.65, "interband_onset_eV": null, "reflectance_percent": {"450 nm": 57, "550 nm": 55, "633 nm": 55, "650 nm": 54}, "permittivity_at_633_nm": {"ε1": -2.7, "ε2": 20}, "dip_in_reflectance": {"wavelength_nm": 490, "reflectance_percent": 53}, "interband_ε2": {"0.5 eV": 31, "0.75 eV": 22, "1 eV": 22, "1.25 eV": 19, "1.5 eV": 20, "2 eV": 19, "3 eV": 13, "5 eV": 4.6}, "plasmonic_quality_−ε1/ε2_at_633_nm": 0.14, "colour_CIELAB": {"L*": 79, "a*": 2, "b*": -1, "C*": 2}, "sunlight_absorbed_by_an_opaque_piece_percent": 39, "daylight_through_a_10_nm_film_percent": 25, "width_of_hyperbolic_range_eV": 0.0, "absorption_of_a_small_sphere_in_water_um2_per_um3": {"400 to 700 nm": 16, "700 to 1350 nm": 6.9}, "mean_interband_ε2_from_800_to_2500_nm": 22}, "ground_state": {"method": "r²SCAN", "program": "dft", "energy_above_hull_meV_per_atom": 64, "magnetic_order": "none"}, "notes_on_the_results": {"notes": ["The free electrons' plasma energy is 5.19 eV (5.5 across c and 4.6 along c). The plasmon is given for light polarised across c, where the crystal conducts best. With the transitions between bands, the lowest plasmon lies at 10.65 eV, where that polarisation's ε₁ rises through zero and ε₂, with the free electrons' part, is 0.51.", "For light polarised across c, the ε₂ of the transitions between bands is already over 1 at 0.3 eV, the lowest energy that is looked at, so no onset is given. A clear window, in which it stays under 1 just above the plasmon, is looked for only where the plasmon lies under 5 eV.", "At 633 nm, by axis, ε is −5.5 + 23i across c and 2.9 + 14i along c. Depending on the polarisation, it reflects 61% across c and 44% along c, a contrast of 17 points.", "The absorption of a small sphere of it in water has no strong, clear peak between 0.5 and 5 eV, but rises to 119 μm² per μm³ by 5 eV. The sphere's plasmon needs ε₁ near −3.5 and a small ε₂.", "From 1.77 eV to 2.53 eV, ε₁ is negative for one polarisation and positive for another. But to count as hyperbolic it has to be larger in size than ε₂ in both, and no such range is 0.05 eV wide. Within that stretch it comes nearest at 1.94 eV, where ε is −5.2 + 23i across c and 2.8 + 13i along c."]}, "run_times": {"this_property": ["r²SCAN single point with independent-particle optics (10 atoms, 256 k-points, 128-point k-mesh for the optics, 136 bands, k·p interpolation between the k-points): 2.1 min on 4 vCPUs (AMD EPYC)."]}}